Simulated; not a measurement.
{"formula": "C19H14Cl3N2ORh", "space_group": "P-1", "property": "Bader charges", "method": {"name": "r²SCAN+rVV10, with Bader's analysis of the density", "program": "our DFT code", "known_error": "In our tests on over 100 crystals, our DFT code's and VASP's mean charges of an element differed by 0.01 e in the median, and by about 0.3 e at most, in perchlorates, where our DFT code's match a calculation with all the electrons."}, "notes": ["Sites are numbered by element in the order of the structure's list, and are given only where an element's atoms differ by 0.05 e or more.", "A Bader charge is not an oxidation state: in a salt it's usually smaller, and in an alloy it also counts how the atoms share the space.", "Our own script averages the atoms' charges, and gives any maximum of the density on a bond between two like atoms of a non-metal or metalloid to those atoms.", "The remaining notes are on the crystal's structure and ground state.", "In a crystal of molecules, the gap in r²SCAN+rVV10 was typically 35 to 45% narrower than by G₀W₀ in our tests."], "structure": {"cell": {"a": 7.071, "b": 7.785, "c": 16.531, "alpha": 103.07, "beta": 92.73, "gamma": 95.21}, "sites": [["N", "2i", 0.1719, 0.1929, 0.4226], ["N", "2i", 0.2761, 0.6511, 0.4998], ["H", "2i", 0.0975, 0.7439, 0.3751], ["H", "2i", 0.1381, 0.7415, 0.0361], ["H", "2i", 0.1613, 0.4225, 0.0366], ["H", "2i", 0.224, 0.1423, 0.6178], ["H", "2i", 0.2378, 0.4799, 0.8324], ["H", "2i", 0.2723, 0.5967, 0.2229], ["H", "2i", 0.2824, 0.4839, 0.3512], ["H", "2i", 0.2997, 0.8886, 0.8118], ["H", "2i", 0.325, 0.6081, 0.6978], ["H", "2i", 0.3676, 0.8942, 0.9613], ["H", "2i", 0.3841, 0.1026, 0.4858], ["H", "2i", 0.3729, 0.323, 0.7658], ["H", "2i", 0.4001, 0.4151, 0.1866], ["H", "2i", 0.4853, 0.5669, 0.5668], ["Rh", "2i", 0.2664, 0.1355, 0.3008], ["C", "2i", -0.0002, 0.2601, 0.4257], ["C", "2i", 0.0198, 0.7584, 0.4309], ["C", "2i", 0.0339, 0.7244, 0.8037], ["C", "2i", 0.0429, 0.2975, 0.2827], ["C", "2i", 0.0602, 0.3575, 0.0702], ["C", "2i", 0.0769, 0.6975, 0.647], ["C", "2i", 0.0964, 0.3634, 0.1539], ["C", "2i", 0.1028, 0.7145, 0.5018], ["C", "2i", 0.1085, 0.735, 0.9705], ["C", "2i", 0.1551, 0.178, 0.565], ["C", "2i", 0.202, 0.8174, 0.8444], ["C", "2i", 0.2272, 0.3967, 0.2922], ["C", "2i", 0.2385, 0.8214, 0.9282], ["C", "2i", 0.2473, 0.155, 0.4906], ["C", "2i", 0.256, 0.6411, 0.6442], ["C", "2i", 0.265, 0.4517, 0.2117], ["C", "2i", 0.2804, 0.3465, 0.8169], ["C", "2i", 0.3153, 0.07, 0.1916], ["C", "2i", 0.3474, 0.6185, 0.5693], ["O", "2i", 0.3381, 0.0266, 0.1221], ["Cl", "2i", 0.07, 0.1964, 0.7855], ["Cl", "2i", 0.407, 0.3109, 0.9058], ["Cl", "2i", 0.4344, 0.9087, 0.332]], "relaxed_in": "r²SCAN+rVV10", "starting_structure": "a measured one from the Crystallography Open Database"}, "values": {"mean_charges_e": {"N": -1.29, "H": 0.09, "Rh": 0.67, "C": 0.16, "O": -1.19, "Cl": -0.36}, "charges_of_unlike_sites_e": {"H1": 0.12, "H2": 0.06, "H3": 0.07, "H4": 0.11, "H5": 0.13, "H6": 0.08, "H7": 0.1, "H8": 0.06, "H9": 0.07, "H10": 0.06, "H11": 0.12, "H12": 0.13, "H13": 0.03, "H14": 0.08, "C1": 0.47, "C2": -0.03, "C3": -0.04, "C4": -0.08, "C5": -0.03, "C6": 0.01, "C7": -0.04, "C8": 0.53, "C9": -0.04, "C10": -0.02, "C11": -0.04, "C12": -0.11, "C13": -0.03, "C14": 0.56, "C15": -0.02, "C16": 0.0, "C17": 0.2, "C18": 1.07, "C19": 0.61, "Cl1": -0.25, "Cl2": -0.24, "Cl3": -0.6}, "mean_basin_volumes_Å3": {"N": 14.1, "H": 6.1, "Rh": 17.4, "C": 9.9, "O": 18.8, "Cl": 31.6}}, "ground_state": {"method": "r²SCAN+rVV10", "program": "our DFT code", "energy_above_hull_meV_per_atom": 259, "magnetic_order": "none"}, "run_times": {"this_property": ["Our DFT code, r²SCAN+rVV10 single point with Bader charges (80 atoms, 48 k-points): 76 s on 16 vCPUs (Intel Xeon)."]}}